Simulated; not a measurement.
{"formula": "ZrFe2Si2", "space_group": "I4/mmm", "property": "core-level shift in X-ray photoemission", "of": {"line": "Zr 3d", "reference": "zirconium, in space group 194"}, "method": {"name": "r²SCAN without spin–orbit coupling, with a core electron lifted to the Fermi level on one atom in a supercell of 80 atoms, and the valence electrons relaxed (ΔSCF). Our own script subtracts the reference crystal's result", "program": "VASP 6.6.1", "known_error": "Our only tests on magnets were ten lines of Fe, Co, Ni, NiO, Co₃Sn₂S₂, CuBi₂O₄ and VN (to which r²SCAN gives moments), of which divalent Cu's lay 1.5 eV below the measured one, and the others from 0.7 below to 0.4 above, while in ionic oxides without moments most lines were about 1 eV too high."}, "notes": ["A positive shift is a higher binding energy than the reference's. The initial-state part is from the level's depth in the ground state, and the screening part is positive where the hole is screened less well than in the reference. Satellites, vibrations and surfaces are left out.", "The level's depth is from the crystal's own cell, and the screening part from two runs of the supercell with the same settings, with the hole and without. There the hole's atom is a species of its own, and the others may have softer PAW files.", "The reference was calculated at its measured structure.", "The remaining notes are on the crystal's structure and ground state.", "r²SCAN can give a metal moments that are too large, or that the real one lacks, and can choose the wrong order."], "caution": "The crystal's structure or ground state is in some doubt; see the notes after the results.", "values": {"binding_energy_from_the_fermi_level_eV": 179.35, "binding_energy_shift_eV": 0.55, "initial_state_part_eV": 0.4, "screening_part_eV": 0.15, "counted_from": "the Fermi level", "reference_counted_from": "the Fermi level"}, "structure": {"cell": {"a": 3.676, "c": 10.563}, "sites": [["Zr", "2a", 0, 0, 0], ["Fe", "4d", 0, 0.5, 0.25], ["Si", "4e", 0, 0, 0.3912]], "relaxed_in": "r²SCAN", "starting_structure": "a calculated one from the Materials Project"}, "ground_state": {"method": "r²SCAN", "program": "our DFT code", "energy_above_hull_meV_per_atom": 0, "magnetic_order": "antiferromagnetic"}, "notes_on_the_results": {"notes": ["The spins were started in the crystal's antiferromagnetic order. The reference, zirconium, is calculated with no moments allowed, so any shift includes what the moments themselves do.", "The remaining notes are on the crystal's structure and ground state.", "The crystal's relaxation moved far from the starting structure."]}, "run_times": {"this_property": ["VASP, r²SCAN ground state with its core levels, 2 runs: 45 s (2 atoms, 5,733 k-points) and 6.9 min (10 atoms, 588 k-points, spin-polarised) on 16 vCPUs.", "VASP, r²SCAN ΔSCF core-level binding energy from a ground state and a core-hole run, 2 runs: 9.2 min (36 atoms, 48 k-points) and 24 min (80 atoms, 3×3×3 k-mesh, spin-polarised) on 16 vCPUs (AMD EPYC).", "Together these used 11 vCPU-hours.", "Its runs, timed or not, include those on its reference."]}}